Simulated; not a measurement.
{"formula": "PbBiO2Cl", "space_group": "Cmcm", "property": "relaxed structure and ground state", "method": {"name": "B3LYP", "program": "dft", "in_general": "The crystal is relaxed with density functional theory in a plane-wave PAW code, using B3LYP, a hybrid functional that was fitted to molecules, with a fifth of exact exchange, with spin. DFT starts from a learned potential's guess (PET-MAD or PET-OMat) where that lies near the starting structure, and from the starting structure too where the guess goes far. A few collinear magnetic orders are tried wherever a moment survives, and the relaxation keeps the starting symmetry unless such an order lowers it. All this is at 0 K, for perfectly ordered crystals, without zero-point energy, spin–orbit coupling, a Hubbard U or long-range dispersion forces. Here r²SCAN relaxes each crystal first and searches its magnetic orders. B3LYP then relaxes it again on a coarser k-mesh, and its energy is corrected to the usual mesh by the change that r²SCAN shows between the two. In HSE06, where we tested it, that leaves an error of about 2 meV per atom in an insulator, and up to 20 in a metal. Where both functionals give a crystal no moments and a gap of over 0.15 eV, and r²SCAN shows that the coarser mesh displaces its structure, that is corrected in the same way.", "caveats": ["Spin–orbit coupling, which is left out, may narrow this gap. In our tests on 266 insulators with bismuth, pooled over methods from PBE and r²SCAN to hybrids and G₀W₀, it took 0.45 eV off the gap in the median, and up to 1.7."]}, "values": {"volume_Å3_per_atom": 21.1, "density_g_per_cm3": 7.61, "formation_energy_eV_per_atom": -1.326, "band_gap_eV": 3.68, "least_direct_gap_eV": 3.73, "magnetic_order": "none"}, "structure": {"cell": {"a": 5.731, "b": 13.01, "c": 5.658}, "sites": [["Pb", "4c", 0, 0.1032, 0.25], ["Bi", "4c", 0, 0.4159, 0.25], ["O", "8e", 0.2653, 0, 0], ["Cl", "4c", 0, 0.7564, 0.25]], "relaxed_in": "B3LYP", "starting_structure": "a measured one from the Crystallography Open Database", "before_relaxation": {"space_group": "Cmcm", "cell": {"a": 5.627, "b": 12.425, "c": 5.575}, "sites": [["Pb", "4c", 0, 0.115, 0.25], ["Bi", "4c", 0, 0.41, 0.25], ["O", "8e", 0.25, 0, 0], ["Cl", "4c", 0, 0.75, 0.25]]}}, "measured": ["Measured at an unlisted temperature: a = 5.627 Å, b = 12.425 Å and c = 5.575 Å (Arkiv for Mineralogi och Geologi 2, 565, 1960; COD 9012425). The relaxed volume is 8.2% larger. In the measured cell, the relaxed fractional coordinates put every atom within 0.15 Å of its measured place."], "notes_on_the_results": {"notes": ["Relaxed PbBiO₂Cl: space group Cmcm, 10 atoms in the primitive cell, 21.10 Å³ per atom, 7.61 g/cm³", "Neighbours: Pb has 4 O at 2.47 Å and 4 Cl (2 at 3.37 and 2 at 3.49 Å). Bi has 4 O at 2.24 Å [BiO₄, all to one side, with angles of 74, 78 and 121°]. O has 2 Bi at 2.24 Å (106° apart) and 2 Pb at 2.47 Å. Cl has 4 Pb (2 at 3.37 and 2 at 3.49 Å). The shortest Bi–Bi distance is 3.58 Å, Pb–Bi 3.76 Å and Pb–Pb 3.90 Å.", "Formation energy: −1.326 eV per atom, from fcc Pb (space group Fm-3m), rhombohedral Bi (space group R-3m), O₂ molecules and Cl₂ molecules.", "Magnetism: no moments.", "r²SCAN had relaxed the crystal to 19.74 Å³ per atom.", "Band gap (B3LYP): 3.68 eV, indirect, from a point near k = (0.38, 1, 0.39) to Γ. The least direct gap is 3.73 eV, at Γ. Spin–orbit coupling, which is left out, may narrow this gap. In our tests on 266 insulators with bismuth, pooled over methods from PBE and r²SCAN to hybrids and G₀W₀, it took 0.45 eV off the gap in the median, and up to 1.7. On this structure r²SCAN's gap is 2.68 eV, and its least direct gap is 2.73 eV. Here k is in the reciprocal axes of the conventional cell."]}, "run_times": {"this_calculation": ["r²SCAN single point, 3 runs (10 atoms): from 5 s (36 k-points) to 8 s (200 k-points) on 4 vCPUs (AMD EPYC), summing to 19 s.", "r²SCAN relaxation (10 atoms, 48 k-points, 7 steps): 9 s on 4 vCPUs (AMD EPYC).", "r²SCAN relaxation (10 atoms, 200 k-points, 2 steps): 10 s on 16 vCPUs (Intel Xeon).", "B3LYP relaxation (10 atoms, 36 k-points, 6 steps): 37 s on 16 vCPUs (AMD EPYC).", "r²SCAN single point with band energies, 2 runs (10 atoms, 48 k-points): 6 s (bands at 20 k-points) and 8 s (bands at 59 k-points) on 4 vCPUs (AMD EPYC).", "B3LYP single point with band energies (10 atoms, 48 k-points, bands at 2 k-points): 16 s on 16 vCPUs (AMD EPYC).", "Together these used 20 vCPU-minutes."]}}